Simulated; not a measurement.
{"formula": "V6O13", "space_group": "Cm", "property": "plasma frequency and Fermi velocity", "method": {"name": "r²SCAN+U (U = 1 eV on V)", "program": "The DFT code and BoltzTraP2 26.3.1", "known_error": "In our tests on 28 metals, its plasma frequencies missed the measured ones by 13% in the median and were mostly too high, most of all in the magnets Fe and FeSn, at 1.7 and 2.6 times the measured."}, "notes": ["BoltzTraP2 interpolated the bands from 760 irreducible k-points. The sums over the Fermi surface are at 300 K, without spin–orbit coupling. The plasma frequency is Drude's, unscreened. All electrons are taken to have one mean free path λ, which isn't calculated. Correlations that make electrons heavier are left out.", "These figures depend on the U, and this method can leave a real Mott insulator metallic.", "These are the figures of the magnetic order that is given, and can change much with that order.", "The remaining notes are on the crystal's structure and ground state.", "r²SCAN+U can choose the wrong magnetic order, or give one to a crystal that really has none.", "A U can give moments to a compound with one d electron that really has none, as it does the metal SrVO₃, and VO₂, whose ions really pair."], "caution": "Some of these results are doubtful; see the notes after them.", "structure": {"cell": {"a": 11.941, "b": 3.664, "c": 10.135, "beta": 100.85}, "sites": [["V", "2a", 0, 0, 0], ["V", "2a", 0.0543, 0, 0.3633], ["V", "2a", 0.1259, 0, 0.7256], ["V", "2a", 0.7005, 0, 0.9971], ["V", "2a", 0.7586, 0, 0.3594], ["V", "2a", 0.8266, 0, 0.7231], ["O", "2a", 0.027, 0, 0.1654], ["O", "2a", 0.0899, 0, 0.5598], ["O", "2a", 0.161, 0, 0.9519], ["O", "2a", 0.2323, 0, 0.361], ["O", "2a", 0.2936, 0, 0.7469], ["O", "2a", 0.5325, 0, 0.9764], ["O", "2a", 0.5917, 0, 0.3624], ["O", "2a", 0.6654, 0, 0.7705], ["O", "2a", 0.7346, 0, 0.1625], ["O", "2a", 0.7992, 0, 0.5585], ["O", "2a", 0.853, 0, 0.9552], ["O", "2a", 0.9137, 0, 0.3613], ["O", "2a", 0.9739, 0, 0.7686]], "relaxed_in": "r²SCAN+U (U = 1 eV on V)", "starting_structure": "a measured one from the Crystallography Open Database"}, "values": {"plasma_frequency_eV": 1.28, "rms_fermi_velocity_1e5_m_per_s": 3.61, "resistivity_times_mean_free_path_1e-16_ohm_m2": 111, "lowest_plasma_frequency_eV": 0.11, "highest_plasma_frequency_eV": 2.17, "resistivity_times_mean_free_path_along_best_axis_1e-16_ohm_m2": 39.2, "resistivity_times_mean_free_path_along_worst_axis_1e-16_ohm_m2": null, "spin_polarisation_of_current_percent": 100}, "ground_state": {"method": "r²SCAN+U", "program": "dft", "energy_above_hull_meV_per_atom": 0, "magnetic_order": "ferromagnetic", "kind_of_order_is_decided_in_this_method": false}, "notes_on_the_results": {"notes": ["The plasma frequency is 2.17 eV along b, 0.47 along a and 0.11 normal to the ab plane, with a root mean square of 1.28.", "The resistivity times λ is 39.2 × 10⁻¹⁶ Ω m² along b, 710 along a and 11000 normal to the ab plane, with a harmonic mean of 111. A product of over 999 isn't given as a value, since it is only rough, and the k-mesh's noise can make it far too low.", "The mean plasma frequency is 1.28 eV for the majority spin and 0.00 eV for the minority spin, which add in squares. In these sums the two spins have 0.06 and 0.00 states per eV and atom. With one relaxation time, the current's spin polarisation is 100%, in favour of the majority spin.", "A plasma frequency under 0.2 eV may be mostly the k-mesh's noise.", "Its free electrons move almost only along one direction. Such a metal often opens a gap by a Peierls distortion, which needs a larger cell or less symmetry than the relaxation allows.", "The remaining notes are on the crystal's structure and ground state.", "The crystal's relaxation began in space group Pc with 38 atoms in the primitive cell, and ended within 0.03 Å of the higher symmetry of space group Cm.", "The magnetic order is undecided, since the lowest states are too close to rank with confidence.", "The crystal comes out as a metal with its U, which suits insulators: a U favours moments, and an order of charges or orbitals that would open a gap can be missed."]}, "run_times": {"this_property": ["r²SCAN+U single point with band energies, 6 runs (19 atoms, 432 k-points, spin-polarised): from 2.1 min (bands at 111 k-points) to 2.9 min (bands at 380 k-points) on 16 vCPUs (AMD EPYC), summing to 15 min.", "BoltzTraP2, band interpolation and Boltzmann transport, 3 runs (19 atoms, 5 bands): from 4 s (111 irreducible k-points) to 5 s (760 irreducible k-points) on 4 vCPUs (Intel Xeon), summing to 13 s.", "Together these used 4.0 vCPU-hours."]}}